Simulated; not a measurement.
{"formula": "RuAl6", "space_group": "Cmcm", "property": "phonon spectrum", "method": {"name": "harmonic phonons by finite displacements in r²SCAN", "program": "The DFT code for the forces and phonopy 4.13 for the interpolation, with our own scripts for the force constants and sums", "known_error": "In our tests on crystals that r²SCAN makes metals without moments, the entropy at 298 K was typically 2% from the measured one and at worst 13% too low (13 crystals), the highest optical frequency at Γ, without any longitudinal shift, typically 4% and at worst 14% (14), and the zone's boundary wasn't tested."}, "notes": ["The force constants are from frozen waves at 6 distinct wavevectors, on a superlattice that is at least 9 Å across. The softest waves were calculated again with more k-points.", "The electrons are smeared by 0.15 eV, which weakens any anomaly that comes from the Fermi surface.", "The sums over the modes are given whether or not the crystal survives to each temperature, and leave out anharmonicity, thermal expansion and the electrons' part.", "The k-points can move a metal's low modes far: in our tests a denser mesh raised one by half in one metal, and made a large imaginary one real in another.", "An instability that the Fermi surface causes between the calculated wavevectors could be missed, as could a weak one to a uniform strain.", "The Debye temperature is that of a Debye spectrum with the same mean frequency, and can lie far from the usual one, which rests on the sound waves.", "A negative frequency is an imaginary one.", "Wavevectors q are in the reciprocal axes of the conventional cell."], "caution": "Some of these results are doubtful; see the notes after them.", "values": {"has_imaginary_modes": false, "highest_frequency_cm-1": 459, "optical_frequencies_at_gamma_cm-1": [40, 89, 106, 121, 127, 133, 153, 158, 162, 168, 176, 191, 194, 212, 218, 219, 230, 235, 248, 254, 266, 275, 281, 295, 303, 308, 309, 312, 328, 329, 334, 342, 342, 347, 355, 369, 383, 432, 459], "frequencies_at_zone_boundary_cm-1": {"q = (1/2, 1/2, 0)": [33, 116, 118, 124, 128, 137, 143, 146, 155, 166, 169, 178, 181, 186, 188, 190, 196, 196, 209, 210, 241, 242, 262, 267, 271, 273, 274, 274, 289, 289, 301, 305, 325, 329, 339, 356, 372, 374, 389, 398, 420, 441], "q = (0, 0, 1/2)": [45, 45, 75, 75, 104, 104, 109, 109, 148, 148, 155, 155, 171, 171, 191, 191, 210, 210, 221, 221, 254, 254, 270, 270, 271, 271, 288, 288, 305, 305, 327, 327, 330, 330, 344, 344, 354, 354, 375, 375, 443, 443], "q = (1, 0, 0)": [58, 95, 116, 130, 144, 154, 162, 162, 166, 168, 177, 178, 181, 181, 185, 191, 199, 202, 210, 223, 225, 226, 232, 242, 259, 265, 274, 276, 282, 315, 324, 326, 334, 334, 335, 342, 353, 356, 371, 413, 416, 443], "q = (1/2, 1/2, 1/2)": [67, 67, 124, 124, 142, 142, 157, 157, 164, 164, 165, 165, 178, 178, 189, 189, 193, 193, 217, 217, 249, 249, 255, 255, 270, 270, 276, 276, 297, 297, 306, 306, 317, 317, 350, 350, 371, 371, 394, 394, 434, 434], "q = (1, 0, 1/2)": [94, 94, 122, 122, 135, 135, 155, 155, 162, 162, 167, 167, 176, 176, 196, 196, 209, 209, 215, 215, 229, 229, 235, 235, 262, 262, 276, 276, 300, 300, 321, 321, 329, 329, 340, 340, 356, 356, 390, 390, 438, 438]}, "dispersion_cm-1": {"(ζ, 0, 0)": {"ζ = 0": [0, 0, 0, 40, 89, 106, 121, 127, 133, 153, 158, 162, 168, 176, 191, 194, 212, 218, 219, 230, 235, 248, 254, 266, 275, 281, 295, 303, 308, 309, 312, 328, 329, 334, 342, 342, 347, 355, 369, 383, 432, 459], "ζ = 1/2*": [-31, 86, 96, 102, 130, 132, 145, 157, 157, 158, 159, 173, 179, 181, 190, 206, 209, 212, 213, 223, 224, 231, 246, 257, 264, 269, 278, 285, 289, 291, 297, 301, 323, 323, 341, 365, 370, 381, 388, 393, 419, 446], "ζ = 1": [58, 95, 116, 130, 144, 154, 162, 162, 166, 168, 177, 178, 181, 181, 185, 191, 199, 202, 210, 223, 225, 226, 232, 242, 259, 265, 274, 276, 282, 315, 324, 326, 334, 334, 335, 342, 353, 356, 371, 413, 416, 443]}, "(0, ζ, 0)": {"ζ = 0": [0, 0, 0, 40, 89, 106, 121, 127, 133, 153, 158, 162, 168, 176, 191, 194, 212, 218, 219, 230, 235, 248, 254, 266, 275, 281, 295, 303, 308, 309, 312, 328, 329, 334, 342, 342, 347, 355, 369, 383, 432, 459], "ζ = 1/2*": [30, 101, 110, 116, 124, 139, 141, 150, 158, 161, 168, 169, 173, 183, 184, 193, 193, 202, 214, 216, 218, 239, 254, 265, 276, 280, 290, 291, 304, 307, 317, 319, 326, 327, 336, 353, 357, 357, 379, 387, 425, 447], "ζ = 1": [58, 95, 116, 130, 144, 154, 162, 162, 166, 168, 177, 178, 181, 181, 185, 191, 199, 202, 210, 223, 225, 226, 232, 242, 259, 265, 274, 276, 282, 315, 324, 326, 334, 334, 335, 342, 353, 356, 371, 413, 416, 443]}, "(0, 0, ζ)": {"ζ = 0": [0, 0, 0, 40, 89, 106, 121, 127, 133, 153, 158, 162, 168, 176, 191, 194, 212, 218, 219, 230, 235, 248, 254, 266, 275, 281, 295, 303, 308, 309, 312, 328, 329, 334, 342, 342, 347, 355, 369, 383, 432, 459], "ζ = 1/4*": [17, 39, 62, 67, 70, 108, 122, 128, 137, 140, 162, 165, 167, 175, 178, 201, 212, 216, 221, 222, 241, 255, 256, 266, 274, 283, 291, 293, 304, 306, 325, 327, 330, 334, 335, 348, 352, 353, 370, 381, 434, 454], "ζ = 1/2": [45, 45, 75, 75, 104, 104, 109, 109, 148, 148, 155, 155, 171, 171, 191, 191, 210, 210, 221, 221, 254, 254, 270, 270, 271, 271, 288, 288, 305, 305, 327, 327, 330, 330, 344, 344, 354, 354, 375, 375, 443, 443]}}, "density_of_states": {"bin_width_cm-1": 25, "percent_of_modes": [0, 1, 2, 2, 5, 7, 12, 10, 8, 6, 7, 9, 9, 5, 6, 5, 1, 4, 0]}, "mean_frequency_cm-1": 242, "mean_frequency_by_element_cm-1": {"Ru": 186, "Al": 251}, "debye_temperature_of_the_mean_frequency_K": 464, "widest_gap_cm-1": 0, "zero_point_energy_meV_per_atom": 45.0, "vibrational_free_energy_meV_per_atom": {"50 K": 45, "100 K": 43, "200 K": 31, "298 K": 9, "600 K": -98, "1000 K": -298}, "vibrational_entropy_J_per_K_mol_atoms": {"50 K": 1.5, "100 K": 6.3, "200 K": 16.9, "298 K": 25.2, "600 K": 41.5, "1000 K": 54.0}, "isochoric_heat_capacity_J_per_K_mol_atoms": {"50 K": 3.5, "100 K": 11.0, "200 K": 19.2, "298 K": 22.0, "600 K": 24.2, "1000 K": 24.7}, "isochoric_specific_heat_at_298_K_J_per_g_K": 0.586, "mean_on_site_force_constant_N_per_m": {"Ru": 232, "Al": 116}, "rms_displacement_along_one_axis_at_298_K_Å": null, "rms_displacement_along_one_axis_at_0_K_Å": null, "rms_displacement_by_axis_at_298_K_Å": null}, "measured": ["Measured: Debye temperature 458 K (polycrystal, calorimetric, T³ term of the heat capacity below 3 K)."], "structure": {"cell": {"a": 7.465, "b": 6.505, "c": 8.945}, "sites": [["Ru", "4c", 0, 0.0349, 0.25], ["Al", "8e", 0.1806, 0, 0], ["Al", "8f", 0, 0.3577, 0.0988], ["Al", "8g", 0.1805, 0.7007, 0.25]], "relaxed_in": "r²SCAN", "starting_structure": "a calculated one from the Materials Project"}, "ground_state": {"method": "r²SCAN", "program": "dft", "energy_above_hull_meV_per_atom": 0, "magnetic_order": "none"}, "notes_on_the_results": {"notes": ["No mode is imaginary at the wavevectors that were calculated. Between them the interpolation dips to 40i cm⁻¹ in a few modes, which is probably its own error. Calculated directly at q = (2/5, 0, 0), where it gave 38i, the lowest mode is 13 cm⁻¹.", "The zone's boundary is listed only where a wave doubles the cell. The softest mode there has 99% of its kinetic energy on Al. Al moves furthest.", "The spectrum has no gap wider than 6 cm⁻¹.", "The displacements are unsettled and may be far off, and the sums at 50 to 200 K are less sure than the rest, since they rest on the longest waves, which the interpolation makes too soft.", "The dispersion's lines are in the reciprocal axes of the conventional cell, and run from Γ up to the wave that doubles the primitive cell. A point with * is interpolated, which is least sure for the lowest branches, and can make a real mode imaginary. On a superlattice under 10 Å across, a low mode with * can be off by half or more, as one was in our test of HfVGe. Here the interpolation may well make the lowest modes too soft."]}, "run_times": {"this_property": ["r²SCAN single point, 2 runs (14 atoms): 17 s (240 k-points) and 24 s (256 k-points) on 4 vCPUs (Intel Xeon).", "r²SCAN single point, 82 runs: from 4 s (14 atoms, 512 k-points) to 2.8 min (70 atoms, 48 k-points) on 16 vCPUs, summing to 46 min.", "phonopy, phonon spectrum and thermal properties from given force constants (14 atoms): 2 s on 4 vCPUs (AMD EPYC).", "phonopy, phonon density of states from given force constants (14 atoms): 2 s on 4 vCPUs (AMD EPYC).", "phonopy, phonon dispersion from given force constants (14 atoms): 1 s on 4 vCPUs (AMD EPYC).", "Together these used 12 vCPU-hours."]}}